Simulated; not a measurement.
{"formula": "BaAsO3", "space_group": "P1", "property": "refractive index and optical absorption", "method": {"name": "r²SCAN by independent particles, moved to HSE06's gap, without excitons, local fields, phonons or spin–orbit coupling", "program": "dft", "known_error": "In our tests on 54 crystals with direct gaps over 1.2 eV, it missed the refractive index measured below the gap by 3% on average, while Abbe numbers were about a quarter too high, and absorption near the edge was often only half the measured."}, "notes": ["Coordinates of k are in the reciprocal axes of the conventional cell.", "The remaining notes are on the crystal's structure and ground state.", "The gap in r²SCAN is typically 20 to 30% too narrow, by our tests."], "caution": "The crystal's structure or ground state is in some doubt; see the notes after the results.", "structure": {"cell": {"a": 5, "b": 5.598, "c": 7.344, "alpha": 107.99, "beta": 108.16, "gamma": 89.46}, "sites": [["Ba", "1a", 0, 0, 0], ["Ba", "1a", 0.2046, 0.6677, 0.465], ["As", "1a", 0.5173, 0.4903, -0.0176], ["As", "1a", 0.6367, 0.1814, 0.5643], ["O", "1a", 0.2998, 0.0994, 0.3915], ["O", "1a", 0.3439, 0.6889, 0.8653], ["O", "1a", 0.3907, 0.4021, 0.1387], ["O", "1a", 0.5147, 0.2047, 0.7962], ["O", "1a", 0.7669, 0.8968, 0.5734], ["O", "1a", 0.8583, 0.6039, 0.0954]], "relaxed_in": "r²SCAN", "starting_structure": "a calculated one from the Open Quantum Materials Database"}, "values": {"refractive_index_at_long_wavelengths": 1.77, "electronic_permittivity": 3.12, "refractive_index_at_589_nm": 1.79, "refractive_index_at_589_nm_by_polarisation": {"at 46° from a": 1.76, "at 38° from c": 1.79, "at 47° from b": 1.83}, "birefringence_at_long_wavelengths": 0.065, "birefringence_at_589_nm": 0.07, "abbe_number": 39, "onset_of_direct_absorption_at_1_per_μm_eV": 5.13, "onset_above_band_gap_eV": 0.2, "onset_of_direct_absorption_at_10_per_μm_eV": 5.34, "direct_absorption_at_589_nm_per_μm": 0, "efficiency_of_an_ideal_solar_cell_0.5_μm_thick_by_direct_absorption_percent": 0.0}, "ground_state": {"method": "r²SCAN", "program": "dft", "energy_above_hull_meV_per_atom": 81, "magnetic_order": "none"}, "notes_on_the_results": {"notes": ["Every transition is moved up by 0.91 eV, which makes the least direct gap 5.13 eV, as in HSE06. The band gap in HSE06 is 4.93 eV, and without phonons nothing is absorbed between the two.", "The transition across r²SCAN's least direct gap, at the zone-boundary point k = (0, 0.5, 0), is weak: its Kane energy 2|p|²/m is 0.51 eV, as a mean over polarisations. The first transition at that point whose mean Kane energy is 1 eV or more lies 1.07 eV higher.", "Some polarisation reaches 1 per μm at 5.13 eV, and at 5.31 eV all of them do, a spread of 0.18 eV. The first polarisation lies at 53° from c and the last at 30° from a, 86° apart.", "Up to 12 eV, the mean ε₂, smoothed by 0.1 eV, has peaks of 0.93 at 5.6 eV, 2.1 at 6.5 eV, 3.2 at 9.1 eV and 3.5 at 10.3 eV.", "The onsets share the error of HSE06's gap. In our tests on crystals other than halides to which it gave 4 to 6 eV, HSE06 missed 14 measured band gaps by 0.4 eV on average, nearly always too narrow, and 28 edges of absorption by as much, either way.", "The remaining notes are on the crystal's structure and ground state.", "The crystal's relaxation moved far from the starting structure."]}, "run_times": {"this_property": ["HSE06 single point with band energies (10 atoms, 36 k-points, bands at 8 k-points): 17 s on 16 vCPUs (AMD EPYC).", "r²SCAN single point with independent-particle optics (10 atoms, 112 k-points, 90 bands, k·p interpolation between the k-points): 67 s on 4 vCPUs (AMD EPYC).", "r²SCAN single point with independent-particle optics (10 atoms, 112 k-points, 1 k-point for the optics, 31 empty bands): 44 s on 4 vCPUs (AMD EPYC).", "Together these used 12 vCPU-minutes."]}}